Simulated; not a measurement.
{"formula": "Nb2AlSb3", "space_group": "P-4m2", "property": "plasma frequency and Fermi velocity", "method": {"name": "r²SCAN", "program": "The DFT code and BoltzTraP2 26.3.1", "known_error": "In our tests on 28 metals, its plasma frequencies missed the measured ones by 13% in the median and were mostly too high, most of all in the magnets Fe and FeSn, at 1.7 and 2.6 times the measured."}, "notes": ["BoltzTraP2 interpolated the bands from 1014 irreducible k-points. The sums over the Fermi surface are at 300 K, without spin–orbit coupling. The plasma frequency is Drude's, unscreened. All electrons are taken to have one mean free path λ, which isn't calculated. Correlations that make electrons heavier are left out."], "structure": {"cell": {"a": 3.834, "c": 8.364}, "sites": [["Nb", "2g", 0, 0.5, 0.2552], ["Al", "1a", 0, 0, 0], ["Sb", "1b", 0.5, 0.5, 0], ["Sb", "2g", 0, 0.5, 0.613]], "relaxed_in": "r²SCAN", "starting_structure": "a calculated one from the Alexandria database"}, "values": {"plasma_frequency_eV": 1.78, "rms_fermi_velocity_1e5_m_per_s": 3.66, "resistivity_times_mean_free_path_1e-16_ohm_m2": 60.1, "lowest_plasma_frequency_eV": 1.58, "highest_plasma_frequency_eV": 1.88, "resistivity_times_mean_free_path_along_best_axis_1e-16_ohm_m2": 53.4, "resistivity_times_mean_free_path_along_worst_axis_1e-16_ohm_m2": 80.5}, "ground_state": {"method": "r²SCAN", "program": "dft", "energy_above_hull_meV_per_atom": 24, "magnetic_order": "none"}, "notes_on_the_results": {"notes": ["The plasma frequency is 1.88 eV in the ab plane and 1.58 along c, with a root mean square of 1.78. On their own k-mesh, these sums have 0.19 states per eV and atom at the Fermi level.", "The resistivity times λ is 53.4 × 10⁻¹⁶ Ω m² in the ab plane and 80.5 along c, with a harmonic mean of 60.1."]}, "run_times": {"this_property": ["r²SCAN single point with band energies, 2 runs (6 atoms, 384 k-points): 14 s (bands at 72 k-points) and 19 s (bands at 165 k-points) on 4 vCPUs (AMD EPYC).", "r²SCAN single point with band energies, 5 runs (6 atoms, 384 k-points): from 8 s (bands at 320 k-points) to 15 s (bands at 1,014 k-points) on 16 vCPUs (AMD EPYC), summing to 51 s.", "BoltzTraP2, band interpolation and Boltzmann transport, 4 runs (6 atoms, 6 bands): from 3 s (72 irreducible k-points) to 10 s (1,014 irreducible k-points) on 4 vCPUs (AMD EPYC), summing to 20 s.", "Together these used 17 vCPU-minutes."]}}